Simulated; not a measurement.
{"step": "SiFCH3* → SiCH3* + F*", "face": "C54-TiSi₂(111)", "about": "Part of a network of reactions for the thermal atomic layer deposition of TiSi2 on itself. The slab was cut from the crystal at rev-vdW-DF2's lattice (a = 4.805, b = 8.267, c = 8.541 Å), and is 6.9 Å thick, with its lowest 42% of atoms held and Si outermost. In rev-vdW-DF2 it had the lowest surface energy of 26 endings of 9 low-index faces that aren't polar, each in its smallest cell, at chemical potentials midway between those of the film's equilibria with its two neighbouring solids. In rev-vdW-DF2's tests of this slab with Cl, CO and an adatom, a finer k-mesh than the energies' moved an energy of adsorption by up to 0.01 eV (1.1%), a wider cell (where the site was the same) by 0.006 eV (0.5%), and more held layers by 0.04 eV (3.5%), where the percentages are of those energies' mean size. The film is taken to be this form of the crystal, though it may grow in another, or be amorphous.", "method": "Plane-wave PAW DFT in our DFT code. rev-vdW-DF2 made the structures and vibrations, from starts that learned potentials proposed, and r²SCAN+rVV10, optB88-vdW and RPBE are single points on those structures. optB88-vdW is close kin to rev-vdW-DF2, so their agreement shows little, and RPBE has no dispersion, so it binds large fragments too weakly. A star marks what is adsorbed. Each fragment is alone in its cell on a clean face, where a film that grows is crowded and rough. Energies are electronic, with no zero-point energy unless they say so. The slab is Ti24Si48, with its lowest 30 atoms held, in a cell of 1.36 nm² by 22.5 Å, with a dipole correction. Its k-mesh is 2×2 shifted for structures and 3×3 for energies, which are extrapolated from a Gaussian smearing of 0.2 eV. Each energy had a search for lower electronic states. rev-vdW-DF2's also tested for a magnet, and the other methods have spin only where it found one. Wavenumbers are with the slab held still, so by the reduced mass the stretch of a bond to one of its atoms is too low, by up to about half where that atom is much the lighter. Reactants and products are each at their lowest found, and apart, from runs that aren't among those timed here. Atoms count as bonded within 1.22 times the sum of their covalent radii plus 0.1 Å, and hollows of different stacking aren't told apart.", "search": "The learned potential PET-MAD began 18 scans and 40 guesses with the bonds half made, and refined the lowest, which it also tried at 24 other places. Another learned potential climbed from 32 copies of the lowest tops. DFT tried 4 of the lowest paths, and a lower one may exist. Moves between sites and conformers are taken to be faster than the step. One calculator jumped between all these structures, which is the likely cause of any warning on its trajectory's energy.", "known_errors": ["Against 15 barriers of small molecules on Ru, Rh, Ir and NiAl, derived from measurements (three are those of functionals that match molecular beams, one of them RPBE), the mean absolute error was 0.41 eV (46% of the mean size) in rev-vdW-DF2, 0.50 (55%) in r²SCAN+rVV10, 0.35 (39%) in optB88-vdW and 0.16 (18%) in RPBE. On average rev-vdW-DF2 put the 7 from the gas 0.56 eV (77%) too low, the 5 splittings on the surface 0.29 eV (31%) too low and the 3 recombinations 0.28 eV (22%) too high. In rev-vdW-DF2, 29 differences between them of over 0.2 eV (0.87 on average) were 58% off, and 86% had the right sign. So rev-vdW-DF2 missed our pass mark (0.2 eV and 25%, with differences under 50% off and 85% right in sign). RPBE met it. Trends between faces are barely tested. No measured case had a halogen, a precursor or a large ligand, or was on Mo or a silicide.", "A random 162 steps were searched again on PET-MAD alone, about three times as hard and from another seed. In rev-vdW-DF2 its top was over 0.1 eV lower (about 14% of a typical barrier) in 24, and that much higher in 11. Only 10 of the lower ones were converged saddles that lead to the products, and those were at most 0.5 eV lower.", "As a test of the program alone, VASP made r²SCAN+rVV10 single points on the same structures for 1099 steps of smaller fragments without spin. Its barriers differed from our DFT code's by a mean 0.004 eV (0.6% of their mean size), and by at most 0.03."], "outcome": "The top is a saddle that was converged on DFT's forces, with a negative curvature along its mode. DFT relaxations from its two sides gave the structures before and after it. Those could stop at 0.05 eV/Å, so either may be a shelf and no true minimum.", "top_above_the_reactants_eV": {"rev-vdW-DF2": 0.76, "r²SCAN+rVV10": 0.88, "optB88-vdW": 0.78, "RPBE": 0.73, "range": "0.15 eV, 19% of their mean size (0.12 eV without RPBE)"}, "reaction_energy_eV": {"rev-vdW-DF2": 0.27, "r²SCAN+rVV10": 0.39, "optB88-vdW": 0.34, "RPBE": 0.23, "range": "0.16 eV, 52% of their mean size (0.12 eV without RPBE)", "signs": "agree"}, "rates": {"about": "By transition-state theory, at kT/h over the highest in free energy of the top and the two sides, with no tunnelling, diffusion or count of equivalent paths. Where two fragments meet, a constant is per site, and is to be multiplied by both coverages. The adsorbate's atoms vibrate harmonically on a rigid slab, with imaginary modes and those under 50 cm⁻¹ raised to that, which understates the entropy of what is loosely bound.", "°C": [200, 300, 400], "forward": {"rev-vdW-DF2_zero_point_change_to_the_top_eV": -0.03, "rev-vdW-DF2_prefactor_over_the_top_at_300_°C_per_s": "3.9e+12", "log10_rate_constant_per_s": {"rev-vdW-DF2": [4.8, 6.2, 7.2], "r²SCAN+rVV10": [3.5, 5.1, 6.3], "optB88-vdW": [4.6, 6.0, 7.0], "RPBE": [5.1, 6.5, 7.4], "range": [1.6, 1.4, 1.1], "range_without_RPBE": [1.3, 1.1, 0.9]}}, "backward": {"rev-vdW-DF2_zero_point_change_to_the_top_eV": -0.02, "rev-vdW-DF2_prefactor_over_the_top_at_300_°C_per_s": "3.1e+12", "log10_rate_constant_per_s": {"rev-vdW-DF2": [7.4, 8.3, 8.9], "r²SCAN+rVV10": [7.4, 8.3, 8.9], "optB88-vdW": [7.9, 8.7, 9.3], "RPBE": [7.3, 8.2, 8.9], "range": [0.6, 0.5, 0.4], "range_without_RPBE": [0.5, 0.4, 0.4]}}}, "in_rev-vdW-DF2": {"apart": {"SiFCH3*": "Si to 2 Si and 1 Ti", "SiCH3*": "Si to 3 Si and 2 Ti", "F*": "F to 1 Si"}, "along_the_path": {"before": {"eV_against_the_top_on_the_structures_mesh": -0.76, "parting_Si5–F6_Å": 1.63, "bonded": "Si to 2 Si and 1 Ti"}, "top": {"eV_against_the_top_on_the_structures_mesh": 0.0, "parting_Si5–F6_Å": 2.27, "bonded": "Si to 3 Si and 1 Ti; F to 1 Si"}, "after": {"eV_against_the_top_on_the_structures_mesh": -0.24, "parting_Si5–F6_Å": 3.65, "bonded": "Si to 2 Si and 1 Ti; F to 1 Si"}}, "at_the_top": {"bonds_to_the_slab_Å": {"Si5–Ti(s)": [2.35], "Si5–Si(s)": [2.49, 2.73, 2.88], "F6–Si(s)": [1.77]}, "own_bonds_Å": {"C1–H2": 1.1, "C1–H3": 1.1, "C1–H4": 1.1, "C1–Si5": 1.87, "Si5–F6": 2.27}, "bader_charge_e": -0.64, "bader_charges_e": {"C1": -0.74, "H2": 0.04, "H3": 0.05, "H4": 0.05, "Si5": 0.84, "F6": -0.88}, "work_function_eV": {"clean": 4.68, "with_it": 4.32}, "d_band_centre_of_the_bonded_atoms_when_clean_eV": 1.13, "largest_move_of_a_slab_atom_Å": 0.29, "wavenumbers_cm-1": "166i 82 87 108 140 170 179 269 423 706 740 750 1218 1382 1390 2945 3031 3033", "structure_Å": "C1 0.00 0.00 2.81; H2 -0.59 0.49 3.59; H3 -0.26 -1.07 2.76; H4 1.07 0.10 3.05; Si5 -0.33 0.79 1.15; F6 0.65 2.72 1.82; Ti(s) -0.90 1.44 -1.04; Si(s) 1.07 -0.13 -0.69; Si(s) -2.56 -0.28 0.00; Si(s) 0.43 3.40 0.20"}}, "run_times": ["a search for a fragment's poses with the learned potential PET-MAD (78 atoms): 866 s on 16 vCPUs (AMD EPYC).", "a search for a step's saddles with the learned potential PET-MAD (78 atoms): 992 s on 16 vCPUs (AMD EPYC).", "rev-vdW-DF2 search for a saddle and its ends in our DFT code, with the learned potential PET-MAD choosing the steps, 2 runs (78 atoms): 442 to 865 s each on 16 vCPUs (AMD EPYC).", "rev-vdW-DF2 relaxation of a slab in our DFT code (72 atoms): 25 s on 16 vCPUs (AMD EPYC).", "rev-vdW-DF2 single point on a slab in our DFT code, with a search for lower electronic states, 3 runs (72 to 78 atoms): 15 to 274 s each on 16 vCPUs (AMD EPYC, Intel Xeon).", "r²SCAN+rVV10 single point on a slab in our DFT code, with a search for lower electronic states, 2 runs (72 to 78 atoms): 68 to 159 s each on 16 vCPUs (AMD EPYC).", "optB88-vdW single point on a slab in our DFT code, with a search for lower electronic states, 2 runs (72 to 78 atoms): 23 to 43 s each on 16 vCPUs (AMD EPYC).", "RPBE single point on a slab in our DFT code, with a search for lower electronic states, 2 runs (72 to 78 atoms): 31 to 71 s each on 16 vCPUs (AMD EPYC).", "searches for saddles and their ends with a learned potential, and not DFT (78 atoms): 20 s on one shared H100.", "rev-vdW-DF2 force constants of an adsorbate by finite differences in our DFT code (78 atoms): 548 s on 16 vCPUs (Intel Xeon)."]}